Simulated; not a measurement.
{"formula": "BaV2TeO8", "space_group": "P2_1/c", "property": "doping limits", "method": {"name": "r²SCAN supercells of the charged native defects, at one k-point, corrected for their size, and set against HSE06's band edges", "program": "VASP 6.6.1, with our DFT code for the band edges and the permittivity, and pydefect 0.10.1 for the correction", "known_error": "Where two crystals' limits differed by 0.75 eV or more, the one with the lower value had reached the higher measured carrier density in 26 of 26 p-type pairs, mostly against three oxides, and 36 of 47 n-type ones, and in wide gaps the limits can be too hopeful by 0.7 eV or more."}, "notes": ["The limits are from vacancies of Ba, V, Te and O; interstitial Ba, V, Te and O; the antisites O on Ba, O on V, O on Te, Ba on O, V on O, V on Ba, V on Te, Te on O, Te on Ba, Te on V and Ba on Te. Of the sites of O, only three were calculated. Net charges are in brackets, with any spin. With its electrons paired, each is taken at its usual charges, or, if it has none, at growing charges of both signs, up to one that is too great for it, and beyond 4 only as far as its ions' full charges lead. Unpaired electrons are tried where one of those states has a level for them. A listed state needn't be the defect's stable one anywhere in the gap, and at a high charge may include carriers that the host traps beside it. The supercell has 96 atoms, and its images lie 11.2 Å apart. There, at one mean-value k-point, away from Γ, VASP relaxed 189 defect structures with PBEsol, and then, with r²SCAN, each defect's best at each charge that it held. A relaxation stops, often at its first step in the second functional, once it is predicted to gain under 4 meV more in the first or 8 meV in the second, and that gain is counted. One that runs out of steps may have up to 50 meV left. The size correction (after Kumagai and Oba) uses a static permittivity of 8 to 21 by axis.", "A limit is the Fermi level at which the first of these native defects costs nothing, and says nothing of whether a dopant dissolves or is shallow.", "The remaining notes are on the crystal's structure and ground state.", "In our tests on thirteen oxides of pentavalent V, the gap in r²SCAN was from 13% narrower than the measured one to 30% wider, and more often wider."], "structure": {"cell": {"a": 9.675, "b": 5.625, "c": 14.302, "beta": 111.8}, "sites": [["Ba", "4e", 0.2533, 0.1867, 0.161], ["V", "4e", 0.0185, 0.1508, 0.3649], ["V", "4e", 0.494, 0.1595, 0.4124], ["Te", "4e", 0.2161, 0.6666, 0.4079], ["O", "4e", 0.0674, 0.1277, 0.2662], ["O", "4e", 0.0749, 0.6202, 0.937], ["O", "4e", 0.1043, 0.0994, 0.941], ["O", "4e", 0.1638, 0.6712, 0.1733], ["O", "4e", 0.3457, 0.6126, 0.5439], ["O", "4e", 0.3626, 0.1372, 0.8595], ["O", "4e", 0.3737, 0.543, 0.9543], ["O", "4e", 0.487, -0.0103, 0.6807]], "relaxed_in": "r²SCAN", "starting_structure": "a measured one from the Crystallography Open Database"}, "values": {"host_band_gap_eV": 3.88, "p_type_limit_above_valence_band_eV": null, "n_type_limit_below_conduction_band_eV": null, "growth_for_these_limits": "the best for each doping", "are_only_lower_bounds": true}, "ground_state": {"method": "r²SCAN", "program": "our DFT code", "energy_above_hull_meV_per_atom": 3, "magnetic_order": "none"}, "notes_on_the_results": {"notes": ["Aligned by the mean electrostatic potential, HSE06's valence-band top lies 0.50 eV below r²SCAN's, and its conduction-band bottom 0.56 eV above r²SCAN's, whose gap is 2.82 eV with the supercell's settings. These values leave out spin–orbit coupling, which hardly changes the ground state's gap. HSE06 can make a gap this wide too narrow, and both limits too hopeful. In our tests the limits were up to 0.7 eV too hopeful in main-group oxides and nitrides, and the gaps fell shortest in salts, while those of titanates and a tantalate were about right. The chemical potentials are bounded by the crystal's competing phases, calculated in our DFT code with r²SCAN at 0 K, and by O₂ at 1000 K and 1 bar, with free energies from CODATA and the NIST-JANAF tables. Any lower form of its own formula is ignored. These energies put the crystal 3 meV per atom above its competing phases of other formulas, which is within the functional's error, so it is taken as level with them, which narrows the chemical potentials' range or fixes them.", "p-type limit: not settled, since a calculation gave no energy for V on Ba (3+), the atoms didn't settle around one form of Te on O (6+) and the whole cell rearranged around one form of interstitial Te (6+) and one form of Te on Ba (4+), which might pin first. The structures that did settle put it at 1.29 eV or more, counted from the valence-band top into the gap. With the Fermi level at that value, the O vacancy (2+) costs nothing. This is with chemical potentials, counted from the elements at 0 K, of −6.85 eV for Ba, −6.07 eV for V, −1.07 eV for Te and −1.10 eV for O, in equilibrium with O₂ gas at 1000 K and 1 bar, solid BaV₂O₆ from the Materials Project, solid Ba₂V₄Te₃O₁₈ and solid Ba₂V₂O₇ from the Materials Project.", "In that growth, with the Fermi level at the valence-band top, the formation energies, in the order in which the donors would pin it, are −2.57 eV for the O vacancy (2+), −2.36 eV for Te on Ba (2+), −4.45 eV for Te on Ba (4+), −2.84 eV for Te on Ba (3+, spin 1/2), −3.49 eV for interstitial Te (4+), −4.26 eV for interstitial V (5+), −4.89 eV for V on O (6+, spin 1/2), −4.84 eV for Te on O (6+), −3.19 eV for interstitial V (4+, spin 1/2), −3.83 eV for V on O (5+, spin 1), −0.76 eV for Te on V (+), −4.49 eV for interstitial Te (6+), −3.25 eV for Te on O (5+, spin 1/2), −2.47 eV for Ba on O (4+), −1.84 eV for interstitial Te (3+, spin 1/2), −2.16 eV for V on O (4+, spin 1/2), −1.36 eV for Te on O (4+), −0.32 eV for V on Te (+), −0.32 eV for Te on Ba (+, spin 1/2), −0.20 eV for the O vacancy (+, spin 1/2), −0.44 eV for Ba on O (3+, spin 1/2), −0.44 eV for Te on O (3+, spin 1/2), 0.02 eV for interstitial Ba (2+), 0.50 eV for V on O (3+, spin 1), 0.83 eV for Te on O (2+), 2.27 eV for O on Te (3+, spin 1/2), 1.82 eV for O on Ba (2+), 3.22 eV for O on V (3+), 2.49 eV for Ba on O (2+), 3.06 eV for V on O (2+, spin 5/2), 3.46 eV for O on Te (2+), 4.35 eV for O on V (2+, spin 1/2), 2.32 eV for interstitial Ba (+, spin 1/2), 3.06 eV for Te on O (+, spin 1/2), 5.51 eV for O on V (+), 5.72 eV for O on Te (+, spin 1/2) and 6.47 eV for V on O (+, spin 1). For O on Ba (4+), O on Te (4+) and V on O (7+) there is only a rough estimate from PBEsol, by which each would pin the Fermi level later. Around the O vacancy (2+), one O atom nearby moves 1.1 Å, to lie between two empty sites, and then has 2 V at 1.77 Å.", "n-type limit: not settled, since the whole cell rearranged around one form of the V vacancy (5−), which might pin first. The structures that did settle put it at 1.01 eV or more, counted from the conduction-band bottom into the gap. With the Fermi level at that value, the Ba vacancy (2−) costs nothing. This is with chemical potentials, counted from the elements at 0 K, of −6.48 eV for Ba, −5.14 eV for V, −0.33 eV for Te and −1.47 eV for O, in equilibrium with solid BaV₂O₆ from the Materials Project, solid Ba₂V₄Te₃O₁₈, solid Ba₂V₂O₇ from the Materials Project and solid BaV₃O₈ from the Materials Project.", "In that growth, with the Fermi level at the conduction-band bottom, the formation energies, in the order in which the acceptors would pin it, are −2.01 eV for the Ba vacancy (2−), −4.40 eV for the V vacancy (5−), −1.57 eV for Ba on Te (2−), −3.08 eV for the Te vacancy (4−), −1.17 eV for interstitial O (2−), −2.20 eV for the V vacancy (4−, spin 1/2), −0.34 eV for Te on V (−), −0.83 eV for O on Te (4−), 0.50 eV for O on Ba (2−), 1.48 eV for O on Te (3−, spin 1/2), 1.71 eV for O on V (3−), 1.94 eV for Te on O (2−), 1.18 eV for interstitial O (−, spin 1/2), 4.26 eV for V on O (3−, spin 1), 3.18 eV for O on Te (2−), 3.29 eV for O on V (2−, spin 1/2), 1.90 eV for Te on O (−, spin 1/2), 5.74 eV for V on O (2−, spin 3/2), 3.10 eV for O on Ba (−, spin 1/2), 5.46 eV for O on Te (−, spin 1/2), 6.01 eV for O on V (−) and 9.00 eV for V on O (−). Where a defect costs more at a greater charge, by these energies it never takes that charge with the Fermi level in the gap. For a lower form of V on O (−) there is only a rough estimate from PBEsol, by which it would pin the Fermi level later. Around the Ba vacancy (2−), its 9 nearest O (at first 2.75 to 3.15 Å away) move by up to 0.2 Å outwards.", "Interstitial Te (5+) and O on Ba (+) are left out, since each doesn't hold that charge here, and takes electrons from the valence band or from distant atoms. O on Ba (4−), O on Ba (3−), O on V (5−), O on V (4−), O on Te (6−), O on Te (5−), Ba on O (2−), Te on O (4−), Te on O (3−) and Te on V (2−) are left out, since each doesn't hold that charge here, and gives electrons to the conduction band or to distant atoms. Ba on O (−) is left out, since it gave no energy, so a limit may in truth lie deeper in the gap. Whether a defect holds a charge was tested only in PBEsol or r²SCAN, so a state that is left out might be held with the Fermi level between r²SCAN's band edge and HSE06's. One of the runs for each of O on Ba (4+), V on O (5+, spin 1), V on O (7+), V on O (4+, spin 1/2), O on Ba (2−), O on Ba (4−), O on V (5−) and V on O (3−, spin 1) gave no usable energy, so a cheaper form may have been missed. A hole or an electron in a wide orbital that is made of a band's own states is taken to move with that band's edge from r²SCAN to HSE06. The formation energies above include that change, which is 1.12 eV for V on O (−)."]}, "run_times": {"this_property": ["Our DFT code, r²SCAN single point (48 atoms, 12 k-points): 24 s on 4 vCPUs (AMD EPYC).", "Our DFT code, HSE06 single point with band energies (48 atoms, 12 k-points, bands at 1 k-point): 4.2 min on 32 vCPUs (AMD EPYC).", "Our DFT code, r²SCAN single point with band energies (48 atoms, 30 k-points, bands at 4 k-points): 15 s on 16 vCPUs (AMD EPYC).", "Our DFT code, r²SCAN DFPT Γ-point phonons, permittivity and Born charges with their ground state (48 atoms, 24 k-points, further k-points of its own for the field's response): 4.9 min on 16 vCPUs (AMD EPYC).", "pydefect, finite-size charge corrections, 245 runs: 2 to 4 s each on 4 vCPUs, summing to 10 min.", "Its runs, timed or not, include those on the perfect crystal, and any on an element, but not those behind its hull of competing phases."]}}